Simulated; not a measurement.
{"formula": "ZnMoO4", "space_group": "C2/m", "property": "electric field gradients and quadrupole couplings", "method": {"name": "r²SCAN", "program": "dft", "known_error": "In our tests on 74 crystals, 83 quadrupole couplings of various elements lay typically 10% from the measured ones, and within 25% four times in five, though small ones can be far off."}, "notes": ["The gradients are for atoms at rest. Vzz is the tensor's principal value of largest size. A coupling is the size of eQVzz/h, for the isotope's tabulated quadrupole moment Q (Stone, IAEA, INDC(NDS)-0833, 2021). A site's number counts its element's sites in the structure's order.", "The remaining notes are on the crystal's structure and ground state.", "In a wide-gap oxide of Ti, V, Nb, Ta, Mo or W, the gap in r²SCAN is typically 0 to 15% below the measured edge of absorption, by our tests."], "caution": "Some of these results are doubtful; see the notes after them.", "values": {"sites": {"Zn1": {"Vzz_1e21_V_per_m2": 2.46, "asymmetry": 0.33, "Vzz_axis": "along a", "isotope": "67Zn", "quadrupole_coupling_size_MHz": 7.27, "highest_NQR_line_MHz": 2.14}, "Zn2": {"Vzz_1e21_V_per_m2": -1.31, "asymmetry": 1.0, "isotope": "67Zn", "quadrupole_coupling_size_MHz": 3.87, "highest_NQR_line_MHz": 1.02}, "Mo1": {"Vzz_1e21_V_per_m2": -9.49, "asymmetry": 0.66, "isotope": "95Mo", "quadrupole_coupling_size_MHz": 5.05, "highest_NQR_line_MHz": 1.41}, "Mo2": {"Vzz_1e21_V_per_m2": 5.05, "asymmetry": 0.1, "isotope": "95Mo", "quadrupole_coupling_size_MHz": 2.69, "highest_NQR_line_MHz": 0.805}, "O1": {"Vzz_1e21_V_per_m2": 2.29, "asymmetry": 0.03, "isotope": "17O", "quadrupole_coupling_size_MHz": 1.42, "highest_NQR_line_MHz": 0.425}, "O2": {"Vzz_1e21_V_per_m2": 3.54, "asymmetry": 0.65, "isotope": "17O", "quadrupole_coupling_size_MHz": 2.19, "highest_NQR_line_MHz": 0.615}, "O3": {"Vzz_1e21_V_per_m2": -4.39, "asymmetry": 0.78, "isotope": "17O", "quadrupole_coupling_size_MHz": 2.71, "highest_NQR_line_MHz": 0.745}, "O4": {"Vzz_1e21_V_per_m2": 3.8, "asymmetry": 0.55, "isotope": "17O", "quadrupole_coupling_size_MHz": 2.35, "highest_NQR_line_MHz": 0.67}, "O5": {"Vzz_1e21_V_per_m2": 3.66, "asymmetry": 0.48, "isotope": "17O", "quadrupole_coupling_size_MHz": 2.27, "highest_NQR_line_MHz": 0.653}}}, "structure": {"cell": {"a": 10.301, "b": 9.296, "c": 7.025, "beta": 107.1}, "sites": [["Zn", "4g", 0, 0.1811, 0], ["Zn", "4i", 0.2025, 0, 0.3574], ["Mo", "4h", 0, 0.2496, 0.5], ["Mo", "4i", 0.2695, 0, 0.904], ["O", "4i", 0.141, 0, 0.0393], ["O", "4i", 0.1982, 0, 0.6435], ["O", "8j", 0.0414, 0.1526, 0.3026], ["O", "8j", 0.1347, 0.3444, 0.029], ["O", "8j", 0.1418, 0.3553, 0.6091]], "relaxed_in": "r²SCAN", "starting_structure": "a guess, made by putting other elements into another crystal's structure, and relaxing or resizing it with learned potentials"}, "ground_state": {"method": "r²SCAN", "program": "dft", "energy_above_hull_meV_per_atom": 14, "magnetic_order": "none"}, "notes_on_the_results": {"notes": ["Where the asymmetry is near 1, Vzz's sign and axis say little.", "The remaining notes are on the crystal's structure and ground state.", "The crystal lies 14 meV per atom above another structure of this formula, one from the Materials Project in space group P2/c.", "Another structure of this formula, a measured one (COD 1528282) in space group P-1, lies 13 meV per atom below the crystal."]}, "run_times": {"this_property": ["r²SCAN single point with electric field gradients (24 atoms, 120 k-points): 13 s on 16 vCPUs (AMD EPYC)."]}}